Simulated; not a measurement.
{"formula": "KAgF4", "space_group": "I4/mcm", "property": "Seebeck coefficient against doping and temperature", "of": {"carriers": "holes"}, "method": {"name": "Boltzmann equation at a constant relaxation time, on HSE06's bands with spin–orbit coupling, as our own script fitted them to its levels and r²SCAN's", "program": "The DFT code and BoltzTraP2 26.3.1", "known_error": "In our only tests with gaps over 1 eV in r²SCAN, on three oxides and TiCoSb, whose gaps reach 2.2 eV, it fell short of all 14 measured coefficients, typically by a third."}, "notes": ["BoltzTraP2 interpolated the bands from 59 k-points that symmetry leaves distinct, and misses further points near the edges by about 1 meV.", "Each mass is that of one parabolic band with as many holes and the same conductivity or Seebeck coefficient.", "The values without an axis are for grains of all orientations side by side.", "While one sign of carrier conducts, the coefficient depends on how the relaxation time changes with energy, and not on its length. The second set of values has scattering in proportion to the density of states, which in doped crystals missed measurements by more, nearly always falling short, and sometimes had the wrong sign.", "Doping only moves the Fermi level in the static crystal's bands, which is crude at 10²¹ per cm³. Phonon drag and polarons are left out, and whether the crystal can be so doped or so heated isn't calculated.", "The remaining notes are on the crystal's structure and ground state.", "In our tests on oxides and fluorides of Cu or Ag that is beyond divalent, the gap in r²SCAN was typically 45 to 65% narrower than HSE06's, which may itself be too wide."], "caution": "Some of these results are doubtful; see the notes after them.", "values": {"net_doping_per_cm3": [1e+18, 1e+19, 1e+20, 1e+21], "seebeck_coefficient_microvolt_per_K": {"300 K": [706, 508, 314, 156], "600 K": [812, 614, 416, 225], "900 K": [846, 648, 450, 252]}, "seebeck_coefficient_with_scattering_by_density_of_states_microvolt_per_K": {"300 K": [613, 415, 223, 62], "600 K": [732, 534, 338, 155], "900 K": [794, 595, 398, 205]}, "seebeck_coefficient_by_axis_microvolt_per_K": {"a": {"300 K": [710, 512, 319, 160], "600 K": [816, 618, 420, 228], "900 K": [849, 650, 452, 254]}, "c": {"300 K": [671, 473, 279, 113], "600 K": [771, 572, 375, 185], "900 K": [815, 617, 419, 222]}}, "conductivity_over_relaxation_time_1e18_per_ohm_m_s": {"300 K": [0.0062, 0.062, 0.61, 5.2], "600 K": [0.0043, 0.043, 0.43, 4.0], "900 K": [0.0031, 0.031, 0.31, 3.0]}, "conductivity_over_relaxation_time_by_axis_1e18_per_ohm_m_s": {"a": {"300 K": [0.0083, 0.082, 0.81, 7.1], "600 K": [0.0059, 0.059, 0.59, 5.5], "900 K": [0.0044, 0.044, 0.44, 4.2]}, "c": {"300 K": [0.0022, 0.022, 0.21, 1.5], "600 K": [0.0011, 0.011, 0.11, 0.9], "900 K": [0.00067, 0.0067, 0.066, 0.6]}}, "fermi_level_below_the_valence_band_top_eV": {"300 K": [-0.14, -0.08, -0.02, 0.06], "600 K": [-0.36, -0.24, -0.12, 0.0], "900 K": [-0.61, -0.43, -0.25, -0.06]}, "conductivity_mass_in_electron_masses": {"300 K": [4.5, 4.5, 4.6, 5.4], "600 K": [6.6, 6.6, 6.6, 7.1], "900 K": [9.0, 9.0, 9.0, 9.5]}, "seebeck_mass_in_electron_masses": {"300 K": [5.2, 5.2, 5.3, 6.4], "600 K": [5.9, 5.9, 5.9, 5.9], "900 K": [5.1, 5.1, 5.1, 5.0]}, "highest_power_factor_over_relaxation_time_1e10_W_per_m_K2_s": {"300 K": 13, "600 K": 20, "900 K": 19}, "doping_at_that_power_factor_per_cm3": {"300 K": 1e+21, "600 K": 1e+21, "900 K": 1e+21}, "seebeck_coefficient_at_that_power_factor_microvolt_per_K": {"300 K": 156, "600 K": 225, "900 K": 252}, "gap_of_these_bands_eV": 3.85}, "structure": {"cell": {"a": 5.821, "c": 11.643}, "sites": [["K", "4a", 0, 0, 0.25], ["Ag", "4d", 0, 0.5, 0], ["F", "16l", 0.1679, 0.6679, 0.1146]], "relaxed_in": "r²SCAN", "starting_structure": "a measured one from the Crystallography Open Database"}, "ground_state": {"method": "r²SCAN", "program": "dft", "energy_above_hull_meV_per_atom": 0, "magnetic_order": "none"}, "notes_on_the_results": {"notes": ["The bands are r²SCAN's, corrected by a fit to HSE06's own levels at 43 k-points. Near the edges the fit misses a point that is left out of it by about 7 meV, on average.", "The bands have a gap of 3.85 eV, against a gap of 2.19 eV in r²SCAN with spin–orbit coupling.", "Within 0.3 eV of their top, the valence bands have maxima at the zone-boundary point k = (0, 0, 1) (one valley), at Γ (one valley, 0.09 eV lower) and at the zone-boundary point k = (0.5, 0.5, 0) (2 valleys, 0.11 eV lower). Here k is in the reciprocal axes of the conventional cell. Valleys with a barrier of under 15 meV between them count as one.", "The highest power factor is sought among the dopings of 10¹⁷ to 10²¹ per cm³ that give the coefficient the carriers' own sign, and leave the Fermi level within 0.5 eV of the gap. At 300, 600 and 900 K it is still rising at one of those limits."]}, "run_times": {"this_property": ["r²SCAN+SOC single point with band energies, 4 runs (12 atoms, 75 k-points): from 9 s (bands at 5 k-points) to 15 s (bands at 64 k-points) on 16 vCPUs (AMD EPYC), summing to 46 s.", "Gaussian-process model of a hybrid's correction to the bands, 3 runs: 1 to 2 s each on 4 vCPUs (Intel Xeon), summing to 4 s.", "HSE06+SOC single point with band energies, 2 runs (12 atoms, 16 k-points, light settings): 71 s (bands at 21 k-points) and 77 s (bands at 17 k-points) on 16 vCPUs (AMD EPYC).", "BoltzTraP2, band interpolation and Boltzmann transport (12 atoms, 15 bands, 59 irreducible k-points): 7 s on 4 vCPUs (Intel Xeon).", "BoltzTraP2, band interpolation and search for valleys (12 atoms, 15 bands, 59 irreducible k-points): 2 s on 4 vCPUs (Intel Xeon).", "Together these used 53 vCPU-minutes."]}}